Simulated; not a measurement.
{"conductor": "TiN (rock salt)", "space_group": "Fm-3m (225)", "shape": "a free-standing (100) film", "atoms_in_the_bare_cut's_repeat": "TiN", "nominal_thickness_nm_at_r²SCAN's_lattice": 0.21, "series": ["The (100) films of TiN (rock salt)"], "about": "The ballistic conductance counts the channels that are open along the current, with the atoms at rest. It's the most that this perfect periodic structure could pass, with ideal contacts, and isn't a resistivity: a real line conducts far less once it's longer than a mean free path, and roughness can scatter its surface's states most.", "method": "Plane-wave PAW DFT in VASP, in r²SCAN, PBEsol and RPBE, at 450 eV, with the datasets N and Ti_pv, about 15 Å of vacuum and no dipole correction. The structure is r²SCAN's, and in PBEsol and RPBE it's scaled evenly to that method's own bulk volume, without being relaxed again. The self-consistent run, which gives the work function, has a Gaussian smearing of 0.06 eV, and k-points that span 60 Å or more. In its fixed potential we took the bands and their slopes at 258 k-points in r²SCAN, on a mesh that is 2 times as fine near the Fermi level. Our own script then continued each level linearly across its cell of that mesh, found the chemical potential at 300 K, and averaged the number of open channels over the electrons' energies. The bulk's values are calculated likewise, along the same direction. The nominal thickness is that of a layer that holds the conductor's atoms at the bulk's mean volume for an atom. The excess energy is at 0 K, over as much of the bulk crystal as its atoms make. 1 fΩ m² is 10⁻¹⁵ Ω m², and one quantum is 77.5 µS.", "structure_found_by": "It's a flat cut through the crystal. It keeps r²SCAN's bulk lattice along its plane, in the shortest repeat. PBEsol relaxed all its atoms, both as cut and from a shaken start with no symmetry. The shaken one ended no lower, to within 3 meV, so r²SCAN then relaxed the other. Longer repeats and other packings weren't searched, so it needn't be the lowest form, and a real film might reconstruct or break up. r²SCAN's relaxation has 0.1 eV of smearing, and k-points that span 40 Å or more. With those it also tried a start with parallel moments. The cell is 0.230 eV lower with moments, so it was relaxed again with them. r²SCAN's final run at that structure had a largest moment of 0.03 μB and a conductance along [011] of 1.78 per fΩ m². It started from the relaxation's moments on the atoms, which needn't restart the relaxation's state. Another start ended 227 meV lower, with a largest moment of 0.80 μB and a conductance along [011] of 0.457 per fΩ m². We then relaxed it once more, from that other start, with the final run's settings, and with each stage taking the last one's density. It then lay 227 meV below the first of those two states. The results are all at this last structure, where the other methods start from its moments, and take a start from larger ones only if it ends over 3 meV lower. Another magnetic order may be lower still.", "tests": "Our sums gave free electrons' exact conductance within 1% in one, two and three dimensions, but they can miscount at a node or a small gap, usually upwards, unless the mesh there is very fine. Several metals' bulk conductances are within about 1% of those that a second code, our DFT code, gave by another method, and CoSi's and CuAl2's within 3%. A finer mesh moved most tested bulks' by at most about 1%. In seven films, of Cu, Ru, Mo, NiAl, MoP, CoSi and NbAs, a cutoff of 600 eV, 5 Å more vacuum, denser k-points or a finer mesh for the bands moved r²SCAN's conductance by at most 1.1%, its excess energy by 0.4% and its work function by 0.03 eV (0.7%). ", "lab_check": "The conductance hasn't been checked against measurements. The work functions missed our check, on 24 clean faces of ten elements, in films of 1.5 nm or more, against Derry, Kern and Worth's recommended values (as arXiv:1902.07811 quotes them). On average r²SCAN's were 0.28 eV (5.9%) off, PBEsol's 0.20 eV (4.2%) and RPBE's 0.41 eV (8.7%), mostly too low, where our mark was 5%. Their changes between faces were 38 to 43% off, against a mark of 35%, though about 89% had the right sign.", "doubts": ["Some of these results are doubtful; see the notes after them."], "results": {"r²SCAN": {"ballistic_conductance_along": {"[011]": {"in_quanta_of_2e2_over_h_per_nm_of_width": 1.25, "per_area_of_the_cross_section_per_fOhm_m2": 0.457, "the_bulk's_per_fOhm_m2": 1.26, "over_the_bulk's": 0.363, "quanta_with_the_chemical_potential_shifted_by_eV": {"-0.2": 1.79, "-0.1": 1.56, "+0.1": 0.88, "+0.2": 0.923}, "percent_in_the_up_spin": 77, "conductivity_over_the_bulk's_if_all_states_had_one_lifetime": 0.238}, "[001]": {"in_quanta_of_2e2_over_h_per_nm_of_width": 1.08, "per_area_of_the_cross_section_per_fOhm_m2": 0.395, "the_bulk's_per_fOhm_m2": 1.13, "over_the_bulk's": 0.351, "quanta_with_the_chemical_potential_shifted_by_eV": {"-0.2": 1.48, "-0.1": 1.32, "+0.1": 0.767, "+0.2": 0.807}, "percent_in_the_up_spin": 75, "conductivity_over_the_bulk's_if_all_states_had_one_lifetime": 0.238}}, "density_of_states_at_the_chemical_potential_per_eV_and_atom_of_the_conductor": 0.62, "the_bulk's_density_of_states": 0.409, "work_function_eV": 4.16, "excess_energy_eV_per_atom": 1.044, "excess_energy_per_nominal_surface_J_m2": 1.86, "moments_in_the_atoms'_spheres_muB": {"least": -0.09, "most": 0.8, "sum": 0.71}}, "PBEsol": {"lengths_scaled_by": 0.9933, "ballistic_conductance_along": {"[011]": {"in_quanta_of_2e2_over_h_per_nm_of_width": 3.69, "per_area_of_the_cross_section_per_fOhm_m2": 1.36, "the_bulk's_per_fOhm_m2": 1.27, "over_the_bulk's": 1.07, "quanta_with_the_chemical_potential_shifted_by_eV": {"-0.2": 3.08, "-0.1": 3.45, "+0.1": 3.95, "+0.2": 4.43}, "percent_in_the_up_spin": 86, "conductivity_over_the_bulk's_if_all_states_had_one_lifetime": 0.641}, "[001]": {"in_quanta_of_2e2_over_h_per_nm_of_width": 3.42, "per_area_of_the_cross_section_per_fOhm_m2": 1.26, "the_bulk's_per_fOhm_m2": 1.13, "over_the_bulk's": 1.11, "quanta_with_the_chemical_potential_shifted_by_eV": {"-0.2": 2.98, "-0.1": 3.3, "+0.1": 3.74, "+0.2": 4.36}, "percent_in_the_up_spin": 87, "conductivity_over_the_bulk's_if_all_states_had_one_lifetime": 0.641}}, "density_of_states_at_the_chemical_potential_per_eV_and_atom_of_the_conductor": 0.994, "the_bulk's_density_of_states": 0.404, "work_function_eV": 3.78, "excess_energy_eV_per_atom": 1.177, "excess_energy_per_nominal_surface_J_m2": 2.13, "moments_in_the_atoms'_spheres_muB": {"least": -0.08, "most": 0.7, "sum": 0.62}}, "RPBE": {"lengths_scaled_by": 1.0095, "ballistic_conductance_along": {"[011]": {"in_quanta_of_2e2_over_h_per_nm_of_width": 2.9, "per_area_of_the_cross_section_per_fOhm_m2": 1.05, "the_bulk's_per_fOhm_m2": 1.23, "over_the_bulk's": 0.855, "quanta_with_the_chemical_potential_shifted_by_eV": {"-0.2": 2.63, "-0.1": 2.96, "+0.1": 2.85, "+0.2": 2.72}, "percent_in_the_up_spin": 85, "conductivity_over_the_bulk's_if_all_states_had_one_lifetime": 0.5}, "[001]": {"in_quanta_of_2e2_over_h_per_nm_of_width": 2.66, "per_area_of_the_cross_section_per_fOhm_m2": 0.964, "the_bulk's_per_fOhm_m2": 1.1, "over_the_bulk's": 0.878, "quanta_with_the_chemical_potential_shifted_by_eV": {"-0.2": 2.44, "-0.1": 2.66, "+0.1": 2.7, "+0.2": 2.66}, "percent_in_the_up_spin": 86, "conductivity_over_the_bulk's_if_all_states_had_one_lifetime": 0.5}}, "density_of_states_at_the_chemical_potential_per_eV_and_atom_of_the_conductor": 0.888, "the_bulk's_density_of_states": 0.44, "work_function_eV": 3.73, "excess_energy_eV_per_atom": 0.905, "excess_energy_per_nominal_surface_J_m2": 1.59, "moments_in_the_atoms'_spheres_muB": {"least": -0.08, "most": 0.73, "sum": 0.65}}}, "agreement_on_the_conductance_per_area": {"[011]": {"range_across_methods_as_percent_of_their_mean": 95, "it_is": "above the bulk's in some methods, and below it in others"}, "[001]": {"range_across_methods_as_percent_of_their_mean": 99, "it_is": "above the bulk's in some methods, and below it in others"}}, "inside_the_film": {"about": "In r²SCAN. The shares of the conductance along [011] weigh each state by its projections on the atoms' spheres, which favour d orbitals.", "layers": 1, "percent_of_the_conductance_by_layer_from_the_top": [["TiN", 100.0]]}, "structure_in_r²SCAN": {"repeat_A": [[2.9943, 0.0, 0.0], [0.0, 2.9943, 0.0]], "currents'_directions": {"[011]": [1.0, 0.0, 0.0], "[001]": [0.707, 0.707, 0.0]}, "atoms_A": [["N", 1.497, 1.497, 7.5], ["Ti", 0.0, 0.0, 7.5]], "their_moments_muB": [-0.09, 0.8]}, "notes_on_the_results": {"doubts": ["It has moments in r²SCAN, unlike the bulk in these runs. r²SCAN tends to overestimate a metal's moments, so they may be too large or spurious.", "In r²SCAN two starts ended in different states of the spins, and this is the lowest that we found."]}, "run_times": ["r²SCAN relaxation of a bulk crystal, in VASP, 2 runs (2 atoms): 19 to 41 s each on 16 vCPUs (AMD EPYC).", "r²SCAN bands of a bulk crystal, in VASP (2 atoms): 343 s on 16 vCPUs (Intel Xeon).", "PBEsol relaxation of a bulk crystal, in VASP, 2 runs (2 atoms): 12 to 13 s each on 16 vCPUs (AMD EPYC, Intel Xeon).", "PBEsol bands of a bulk crystal, in VASP (2 atoms): 87 s on 16 vCPUs (Intel Xeon).", "RPBE relaxation of a bulk crystal, in VASP, 2 runs (2 atoms): 11 to 15 s each on 16 vCPUs (AMD EPYC, Intel Xeon).", "RPBE bands of a bulk crystal, in VASP (2 atoms): 105 s on 16 vCPUs (Intel Xeon).", "PBEsol relaxation of a film, in VASP, 2 runs (2 atoms): 12 to 41 s each on 16 vCPUs (Intel Xeon).", "r²SCAN relaxation of a film, in VASP, 2 runs (2 atoms): 33 to 125 s each on 16 vCPUs (AMD EPYC, Intel Xeon).", "r²SCAN single point of a film, in VASP, 2 runs (2 atoms): 64 to 78 s each on 16 vCPUs (AMD EPYC, Intel Xeon).", "r²SCAN bands of a film, in VASP, 2 runs (2 atoms): 362 to 490 s each on 16 vCPUs (AMD EPYC, Intel Xeon).", "r²SCAN single point of a bulk crystal, in VASP (2 atoms): 57 s on 16 vCPUs (Intel Xeon).", "PBEsol bands of a film, in VASP (2 atoms): 188 s on 16 vCPUs (AMD EPYC).", "PBEsol single point of a film, in VASP (2 atoms): 50 s on 16 vCPUs (Intel Xeon).", "PBEsol single point of a bulk crystal, in VASP (2 atoms): 21 s on 16 vCPUs (Intel Xeon).", "RPBE bands of a film, in VASP (2 atoms): 261 s on 16 vCPUs (Intel Xeon).", "RPBE single point of a film, in VASP (2 atoms): 39 s on 16 vCPUs (Intel Xeon).", "RPBE single point of a bulk crystal, in VASP (2 atoms): 18 s on 16 vCPUs (Intel Xeon).", "r²SCAN relaxation and then bands of a film, in VASP (2 atoms): 628 s on 16 vCPUs (Intel Xeon)."]}